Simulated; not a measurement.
{"formula": "Sr2Pt(OH)8", "space_group": "P2_1/c", "property": "doping limits", "method": {"name": "r²SCAN supercells of the charged native defects, at one k-point, corrected for their size, and set against HSE06's band edges", "program": "VASP 6.6.1, with our DFT code for the band edges and the permittivity, and pydefect 0.10.1 for the correction", "known_error": "Where two crystals' limits differed by 0.75 eV or more, the one with the lower value had reached the higher measured carrier density in 26 of 26 p-type pairs, mostly against three oxides, and 36 of 47 n-type ones, and in wide gaps the limits can be too hopeful by 0.7 eV or more."}, "notes": ["A limit is the Fermi level at which the first of these native defects costs nothing, and says nothing of whether a dopant dissolves or is shallow.", "The remaining notes are on the crystal's structure and ground state.", "In our tests on compounds of Rh, Ir, Pd, Pt or Au with oxygen or a halogen, the gap in r²SCAN was typically 30 to 50% narrower than HSE06's, which may itself be too wide."], "structure": {"cell": {"a": 5.973, "b": 11.013, "c": 5.987, "beta": 113.07}, "sites": [["Sr", "4e", 0.2726, 0.1277, 0.6049], ["Pt", "2a", 0, 0, 0], ["O", "4e", 0.0173, 0.1691, 0.8747], ["O", "4e", 0.118, 0.5616, 0.2478], ["O", "4e", 0.3471, 0.0263, 0.2354], ["O", "4e", 0.4423, 0.7298, 0.4725], ["H", "4e", 0.1471, 0.6924, 0.734], ["H", "4e", 0.2398, 0.6253, 0.3354], ["H", "4e", 0.3643, 0.7396, 0.0751], ["H", "4e", 0.4106, 0.0872, 0.1586]], "relaxed_in": "r²SCAN", "starting_structure": "a calculated one from the Materials Project"}, "values": {"host_band_gap_eV": 4.57, "p_type_limit_above_valence_band_eV": null, "n_type_limit_below_conduction_band_eV": null, "growth_for_these_limits": "the best for each doping", "are_only_lower_bounds": true}, "ground_state": {"method": "r²SCAN", "program": "our DFT code", "energy_above_hull_meV_per_atom": 0, "magnetic_order": "none"}, "notes_on_the_results": {"notes": ["The limits are from vacancies of Sr, Pt, O and H; the vacancy of a whole OH ion; interstitial Sr, Pt, O and H; the antisites O on Sr, O on H, O on Pt, Sr on O, H on O, Pt on O, Pt on Sr, Sr on Pt, H on Sr and H on Pt. Of the sites of O and H, only three each were calculated. Net charges are in brackets, with any spin. With its electrons paired, each is taken at its usual charges, or, if it has none, at growing charges of both signs, up to one that is too great for it, and beyond 4 only as far as its ions' full charges lead. Unpaired electrons are tried where one of those states has a level for them. A listed state needn't be the defect's stable one anywhere in the gap, and at a high charge may include carriers that the host traps beside it. No molecular ion was calculated as an interstitial. The supercell has 114 atoms, and its images lie 10.0 Å apart. There, at one mean-value k-point, away from Γ, VASP relaxed 105 defect structures with PBEsol, and then, with r²SCAN, each defect's best at each charge that it held. A relaxation stops, often at its first step in the second functional, once it is predicted to gain under 4 meV more in the first or 8 meV in the second, and that gain is counted. One that runs out of steps may have up to 50 meV left. The size correction (after Kumagai and Oba) uses a static permittivity of 6.8 to 9.0 by axis.", "Aligned by the mean electrostatic potential, HSE06's valence-band top lies 1.00 eV below r²SCAN's, and its conduction-band bottom 0.54 eV above r²SCAN's, whose gap is 3.03 eV with the supercell's settings. These values leave out spin–orbit coupling, which narrows the ground state's gap by 0.02 eV. In compounds of Pt, HSE06's gap may err either way, and the limits with it, which we haven't checked. The chemical potentials are bounded by the crystal's competing phases, calculated in our DFT code with r²SCAN at 0 K, and by H₂ and O₂ at 1000 K and 1 bar, with free energies from CODATA and the NIST-JANAF tables. Any lower form of its own formula is ignored.", "p-type limit: not settled, since a calculation gave no energy for the O vacancy (2+), the OH vacancy (+), interstitial Pt (4+) and Pt on Sr (2+) and the atoms didn't settle around interstitial Sr (2+) and one form of interstitial H (+), which might pin first. The structures that did settle put it at 0.87 eV or more, counted from the valence-band top into the gap. With the Fermi level at that value, interstitial H (+) costs nothing. This is with chemical potentials, counted from the elements at 0 K, of −5.39 eV for Sr, −0.17 eV for Pt, −1.10 eV for O and −1.14 eV for H, in equilibrium with O₂ gas at 1000 K and 1 bar, solid Sr(OH)₂ from the Materials Project and solid SrPt₂O₄ (structure by analogy). The limit depends on how stable solid SrPt₂O₄ really is, for which only a predicted structure was used.", "In that growth, with the Fermi level at the valence-band top, the formation energies, in the order in which the donors would pin it, are −0.87 eV for interstitial H (+) and 1.27 eV for Sr on O (2+). For interstitial Pt (2+), O on H (+), a lower form of Sr on O (2+) and H on O (+) there is only a rough estimate from PBEsol, by which each would pin the Fermi level later. Interstitial H (+) has 1 O at 1.01 Å.", "n-type limit: not settled, since a calculation gave no energy for interstitial O (2−) and interstitial H (−) and the atoms didn't settle around the Sr vacancy (2−), one form of the H vacancy (−) and H on Pt (3−), which might pin first. The structures that did settle put it at 1.54 eV or more, counted from the conduction-band bottom into the gap. With the Fermi level at that value, the H vacancy (−) costs nothing. This is with chemical potentials, counted from the elements at 0 K, of −5.43 eV for Sr, 0.00 eV for Pt, −1.32 eV for O and −0.93 eV for H, in equilibrium with elemental Pt, solid Sr(OH)₂·H₂O from the Materials Project and solid Sr(OH)₂·8H₂O from the Materials Project.", "In that growth, with the Fermi level at the conduction-band bottom, the formation energies, in the order in which the acceptors would pin it, are −1.54 eV for the H vacancy (−), 0.26 eV for O on H (−), 5.10 eV for Pt on O (2−) and 4.22 eV for Pt on O (−, spin 1/2). Where a defect costs more at a greater charge, by these energies it never takes that charge with the Fermi level in the gap. For the Pt vacancy (4−), O on Sr (2−), O on H (3−), Sr on Pt (2−) and H on Sr (−) there is only a rough estimate from PBEsol, by which each would pin the Fermi level later. Around the H vacancy (−), its nearest O (at first 0.97 Å away) moves about 0.4 Å outwards.", "O on Sr (2+), O on H (3+), O on H (2+), O on Pt (4+) and Pt on O (6+) are left out, since each doesn't hold that charge here, and takes electrons from the valence band or from distant atoms. O on Sr (+), O on Pt (2+), O on Pt (3+), Sr on O (4+), Pt on O (2+), Pt on O (4+), Pt on O (5+), O on Sr (4−), O on Pt (2−), O on Pt (4−), O on Pt (6−), Sr on O (2−), Sr on O (4−) and Pt on O (4−) are left out, since each gave no energy, so a limit may in truth lie deeper in the gap. Whether a defect holds a charge was tested only in PBEsol or r²SCAN, so a state that is left out might be held with the Fermi level between r²SCAN's band edge and HSE06's. One of the runs for each of O on Sr (2+), O on H (+), O on H (3+), O on Pt (4+), Pt on O (6+), O on Sr (2−), O on H (−), O on H (3−) and Pt on O (2−) gave no usable energy, so a cheaper form may have been missed. A hole or an electron in a wide orbital that is made of a band's own states is taken to move with that band's edge from r²SCAN to HSE06. The formation energies above include that change, which is 1.09 eV for Pt on O (2−)."]}, "run_times": {"this_property": ["Our DFT code, r²SCAN single point (38 atoms, 24 k-points): 15 s on 4 vCPUs (Intel Xeon).", "Our DFT code, HSE06 single point with band energies (38 atoms, 18 k-points, bands at 4 k-points): 2.6 min on 16 vCPUs (Intel Xeon).", "Our DFT code, r²SCAN single point with band energies (38 atoms, 60 k-points, bands at 4 k-points): 21 s on 16 vCPUs (Intel Xeon).", "Our DFT code, r²SCAN DFPT Γ-point phonons, permittivity and Born charges with their ground state (38 atoms, 24 k-points, further k-points of its own for the field's response): 82 s on 16 vCPUs (Intel Xeon).", "pydefect, finite-size charge corrections, 55 runs: 1 to 5 s each on 4 vCPUs, summing to 2.3 min.", "Its runs, timed or not, include those on the perfect crystal, and any on an element, but not those behind its hull of competing phases."]}}